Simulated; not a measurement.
{"formula": "AgAl(SeO4)2", "space_group": "P-3", "property": "electric field gradients and quadrupole couplings", "method": {"name": "r²SCAN", "program": "dft", "known_error": "In our tests on 74 crystals, 83 quadrupole couplings of various elements lay typically 10% from the measured ones, and within 25% four times in five, though small ones can be far off."}, "notes": ["The gradients are for atoms at rest. Vzz is the tensor's principal value of largest size. A coupling is the size of eQVzz/h, for the isotope's tabulated quadrupole moment Q (Stone, IAEA, INDC(NDS)-0833, 2021). A site's number counts its element's sites in the structure's order.", "The remaining notes are on the crystal's structure and ground state.", "r²SCAN puts Cu's and Ag's filled d levels too high, so such a compound's gap is typically 0.8 to 1.5 eV too narrow, and can close."], "caution": "The crystal's structure or ground state is in some doubt; see the notes after the results.", "values": {"sites": {"Ag": {"Vzz_1e21_V_per_m2": 2.95, "asymmetry": 0.0}, "Al": {"Vzz_1e21_V_per_m2": -0.191, "asymmetry": 0.0, "Vzz_axis": "along c", "isotope": "27Al", "quadrupole_coupling_size_MHz": 0.676, "highest_NQR_line_MHz": 0.203}, "Se": {"Vzz_1e21_V_per_m2": -8.22, "asymmetry": 0.0}, "O1": {"Vzz_1e21_V_per_m2": 17.9, "asymmetry": 0.0, "isotope": "17O", "quadrupole_coupling_size_MHz": 11.1, "highest_NQR_line_MHz": 3.33}, "O2": {"Vzz_1e21_V_per_m2": 17.5, "asymmetry": 0.15, "isotope": "17O", "quadrupole_coupling_size_MHz": 10.8, "highest_NQR_line_MHz": 3.23}}}, "structure": {"cell": {"a": 4.87, "c": 7.321}, "sites": [["Ag", "1a", 0, 0, 0], ["Al", "1b", 0, 0, 0.5], ["Se", "2d", "1/3", "2/3", 0.2712], ["O", "2d", "1/3", "2/3", 0.0506], ["O", "6g", 0.0363, 0.3267, 0.3452]], "relaxed_in": "r²SCAN", "starting_structure": "a calculated one from the Alexandria database"}, "ground_state": {"method": "r²SCAN", "program": "dft", "energy_above_hull_meV_per_atom": 16, "magnetic_order": "none"}, "notes_on_the_results": {"notes": ["By Löwdin's projections, Al's p orbital along the axis of Vzz holds 0.44 electrons, and the two across it 0.41 each on average. These counts move charge from anions to cations, so they compare only between sites with like neighbours, and to about 0.03 electron. In our tests an imbalance of under 0.2 electron followed the gradient poorly.", "The remaining notes are on the crystal's structure and ground state.", "Another structure of this formula, one built by analogy with a form of TlAlSe₂O₈, in space group C2/m, lies 16 meV per atom below the crystal."]}, "run_times": {"this_property": ["r²SCAN single point with electric field gradients (12 atoms, 288 k-points): 12 s on 4 vCPUs (AMD EPYC).", "r²SCAN single point (12 atoms, 288 k-points): 11 s on 4 vCPUs (AMD EPYC).", "Together these used 92 vCPU-seconds."]}}